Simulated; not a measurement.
{"formula": "SrMg2ZnF8", "space_group": "Cmmm", "property": "Bader charges", "method": {"name": "r²SCAN, with Bader's analysis of the density", "program": "our DFT code", "known_error": "In our tests on over 100 crystals, our DFT code's and VASP's mean charges of an element differed by 0.01 e in the median, and by about 0.3 e at most, in perchlorates, where our DFT code's match a calculation with all the electrons."}, "notes": ["Sites are numbered by element in the order of the structure's list, and are given only where an element's atoms differ by 0.05 e or more.", "A Bader charge is not an oxidation state: in a salt it's usually smaller, and in an alloy it also counts how the atoms share the space.", "Our own script averages the atoms' charges, and gives any maximum of the density on a bond between two like atoms of a non-metal or metalloid to those atoms.", "The remaining notes are on the crystal's structure and ground state.", "The gap of a halide in r²SCAN is typically 25 to 35% too narrow, by our tests."], "values": {"mean_charges_e": {"Sr": 1.71, "Mg": 1.8, "Zn": 1.53, "F": -0.85}, "charges_of_unlike_sites_e": {"F1": -0.89, "F2": -0.86, "F3": -0.83}, "mean_basin_volumes_Å3": {"Sr": 16.1, "Mg": 4.8, "Zn": 8.7, "F": 15.1}}, "structure": {"cell": {"a": 6.798, "b": 7.033, "c": 6.505}, "sites": [["Sr", "2a", 0, 0, 0], ["Mg", "4l", 0, 0.5, 0.2646], ["Zn", "2d", 0, 0, 0.5], ["F", "4i", 0, 0.3326, 0], ["F", "4j", 0, 0.3049, 0.5], ["F", "8o", 0.2128, 0, 0.2849]], "relaxed_in": "r²SCAN", "starting_structure": "a calculated one from the Alexandria database"}, "ground_state": {"method": "r²SCAN", "program": "our DFT code", "energy_above_hull_meV_per_atom": 92, "magnetic_order": "none"}, "run_times": {"this_property": ["Our DFT code, r²SCAN single point with Bader charges (12 atoms, 256 k-points): 11 s on 4 vCPUs (AMD EPYC)."]}}